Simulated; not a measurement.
{"material": "amorphous SiO₂/largely crystalline HfO₂ with an oxide layer of 75% Ca and 25% V", "family": "dipole layers between amorphous silica and largely crystalline hafnia", "design": {"dopant": "Ca", "codopant": "V", "share": 25}, "added_cations_1e14_per_cm2": {"Ca": 5.44, "V": 1.81}, "method": "Learned potentials made this structure. NEP89 quenched the two films, and PET-MAD relaxed them, and then, with every mass set to 25 u, melted the middle of the stack at 5000 K, held it at 3200 K for 4.5 ps, cooled it to 1400 K in 9 ps and then to 100 K, and relaxed it. r²SCAN at 500 eV (PAW, Γ point, dipole correction) then relaxed it for up to 12 steps, towards 0.12 eV/Å. Atoms tagged 0 stayed where the potentials put them, and those tagged 2 moved as one body. The undoped stacks' and crystalline oxides' values were calculated beforehand in the DFT code, with the same PAW files. A threshold shift is the vacuum step of a blank, which is the same stack with a layer of HfO₂, less this stack's.", "check_against_measurements": "This method missed its check: for six elements, differences between mean shifts were 0.32 V off, where 0.25 was allowed and predicting no change gives 0.44. That supports a large change's direction, and not its size. The other quantities are unchecked. No measured shift was compared for Ca. No measured shift was compared for V.", "limits": "There is no silicon channel, gate metal or fixed charge, and the layer was put at the interface by hand. The potentials have no explicit long-range electrostatics. PET-MAD's energies favour large dipoles more than r²SCAN's do, so it probably exaggerates differences between layers. The slab's free faces can set its gap. The melt's height is fixed by an assumed volume for each oxide, which the added thickness mostly repeats.", "note": "This is one small glass. Its step scatters from glass to glass by 0.6 to 1.2 V, depending on the layer, so only the mean of many is a prediction. A state's shares are as the DFT code divides it among the atoms, and another division would give other shares.", "zero_of_the_shifts": "The blank only adds HfO₂ to HfO₂, which should shift nothing, yet its vacuum step lies 0.26 ± 0.05 V from that of the stack with no layer, for an unknown cause. So the zero of these shifts is unsure by about that much, and those from the blank were mostly more negative than the measured ones.", "threshold_shift_of_all_cells_V": {"mean": -0.585, "standard_error": 0.078, "cells": 127, "mean_from_the_stack_with_no_layer": -0.326}, "r2SCAN": {"vacuum_step_hafnia_less_silica_eV": -0.455, "slab_gap_eV": 2.197, "highest_filled_state_shares": {"O": 0.94, "Si": 0.04, "Hf": 0.0, "V": 0.0, "Ca": 0.02}, "lowest_empty_state_shares": {"O": 0.3, "Si": 0.02, "Hf": 0.0, "V": 0.68, "Ca": 0.01}, "threshold_shift_V": -1.116, "largest_force_left_eV_per_angstrom": 0.111, "dopants": {"Ca": {"effective_coordination_number": 4.44, "oxygen_bond_angstrom": 2.317, "share_of_its_oxygens_on_Si": 0.8, "share_of_its_oxygens_on_Hf": 0.2}, "V": {"effective_coordination_number": 3.73, "oxygen_bond_angstrom": 1.704, "share_of_its_oxygens_on_Si": 0.5, "share_of_its_oxygens_on_Hf": 0.25}}, "Si_O_Si_bridges": 39, "oxygens_on_one_Si": 19, "O_O_bonds": 0}, "structure_from_the_learned_potentials": {"cell_angstrom": [10.5, 10.5, 29.0], "elements": "O Si Si O O Si Si O O Si O O O O O O Si Si O O O O O Si O O O O O Si O O Si Si Si O O O O O Si O Si O O Si O Si O O O O O O Si Si Si O Si O Si O O O O O Si Si Si O O O O O O O Hf O O Hf Hf O Hf O Hf O O Hf O O O Hf O O Hf O Hf O O Hf O O O O Hf O O O Hf Hf O O O Hf O Hf O Hf O O O Hf O Hf O Hf O O O Hf O O Hf O O Hf O Hf O O O Hf O O V O O O Ca O O O O V Ca O O Ca Ca Ca O Ca O", "tags": "0111011010010010000011001111000001011000110100110100011000110100110110001221211212112121121222211112112222122112222121112112211212111221221121221111111111111111111", "positions_angstrom": [[3.617, 1.126, 7.429], [0.977, 2.747, 10.223], [7.837, 0.348, 11.867], [7.978, 0.848, 10.292], [2.63, 7.328, 5.602], [9.444, 4.404, 16.108], [2.043, 2.643, 13.095], [6.095, 4.151, 5.84], [8.987, 3.292, 15.056], [1.507, 3.139, 6.225], [9.418, 0.23, 6.056], [5.275, 1.317, 15.002], [2.141, 4.634, 5.986], [0.182, 6.115, 6.048], [6.075, 3.338, 10.305], [10.441, 2.784, 5.893], [6.279, 2.517, 6.03], [1.749, 6.162, 6.378], [7.219, 9.412, 6.908], [8.988, 1.961, 7.979], [1.349, 3.301, 11.734], [6.454, 1.055, 12.489], [2.459, 2.173, 5.329], [8.832, 9.543, 7.009], [6.708, 4.601, 12.633], [2.373, 7.36, 13.574], [10.263, 6.298, 11.088], [9.088, 0.969, 12.713], [9.32, 8.074, 6.613], [2.61, 7.685, 8.698], [4.846, 8.746, 6.369], [6.202, 2.205, 7.629], [6.778, 5.261, 6.83], [10.488, 0.192, 13.26], [9.443, 6.507, 6.984], [10.477, 1.48, 10.033], [7.792, 9.252, 11.918], [1.699, 2.822, 7.82], [9.465, 6.393, 8.616], [7.808, 2.2, 5.578], [5.959, 1.0, 16.655], [8.319, 4.664, 10.417], [3.26, 8.761, 6.146], [1.862, 8.18, 10.033], [5.09, 1.649, 5.313], [9.194, 1.832, 6.354], [2.458, 2.012, 9.929], [1.932, 4.419, 15.576], [9.324, 9.931, 8.508], [0.268, 4.109, 9.631], [3.969, 6.852, 9.012], [2.619, 8.9, 7.624], [6.53, 4.688, 8.33], [10.135, 10.087, 14.663], [6.792, 4.671, 11.048], [3.077, 2.262, 8.456], [6.088, 8.315, 7.275], [6.265, 6.781, 6.785], [9.693, 5.341, 9.929], [2.415, 3.025, 16.164], [3.602, 1.123, 5.798], [1.107, 1.432, 13.514], [8.343, 5.433, 6.485], [1.749, 6.509, 7.986], [4.687, 8.138, 11.25], [0.557, 9.733, 12.093], [5.746, 3.326, 8.707], [9.168, 0.964, 9.226], [5.211, 7.34, 9.97], [5.972, 8.356, 8.908], [3.092, 10.142, 5.296], [4.138, 3.494, 8.556], [1.51, 4.342, 18.16], [0.236, 7.811, 21.681], [0.284, 9.562, 23.636], [9.104, 7.924, 17.946], [1.65, 9.56, 22.161], [1.701, 0.745, 18.045], [6.705, 0.853, 18.386], [6.899, 2.554, 22.179], [10.47, 7.817, 19.521], [5.488, 0.809, 21.691], [7.898, 2.574, 18.45], [4.103, 2.51, 19.717], [9.491, 4.305, 23.271], [0.405, 4.972, 15.676], [8.343, 9.558, 23.701], [0.078, 4.238, 19.552], [9.475, 3.821, 17.658], [8.01, 4.304, 21.893], [6.872, 4.379, 18.237], [6.899, 6.055, 22.179], [3.086, 9.559, 23.695], [8.345, 6.058, 23.701], [1.65, 2.56, 22.158], [6.614, 9.479, 20.026], [5.258, 7.799, 19.564], [4.116, 6.049, 19.948], [9.396, 2.538, 19.835], [6.902, 9.556, 22.175], [1.381, 7.699, 18.078], [4.405, 9.99, 13.272], [5.529, 2.554, 23.652], [5.484, 4.303, 21.693], [1.649, 6.061, 22.161], [2.765, 7.811, 21.877], [1.376, 6.051, 20.054], [8.014, 7.806, 21.888], [9.489, 7.807, 23.271], [5.326, 4.346, 19.582], [6.637, 6.148, 20.005], [5.485, 7.8, 21.692], [8.344, 2.554, 23.704], [9.491, 0.807, 23.27], [5.53, 6.052, 23.652], [2.597, 9.326, 18.078], [0.234, 4.309, 21.68], [5.169, 0.825, 19.647], [9.379, 5.935, 19.49], [9.182, 0.816, 17.876], [0.286, 2.56, 23.637], [2.732, 2.618, 18.154], [6.625, 2.627, 20.09], [4.232, 4.308, 23.273], [5.529, 9.556, 23.642], [2.752, 6.009, 18.45], [3.907, 7.658, 18.014], [2.768, 0.808, 21.875], [9.362, 9.612, 19.772], [4.232, 7.807, 23.273], [4.057, 9.652, 19.506], [6.606, 7.823, 18.033], [0.101, 0.778, 19.467], [2.764, 4.312, 21.877], [0.285, 6.058, 23.637], [7.872, 9.547, 18.303], [0.238, 0.814, 21.679], [4.234, 0.807, 23.272], [1.377, 9.497, 19.92], [1.42, 2.524, 19.938], [8.016, 0.806, 21.884], [7.86, 6.233, 18.165], [3.087, 2.559, 23.688], [3.087, 6.061, 23.692], [3.194, 7.418, 15.101], [2.792, 8.831, 15.952], [2.786, 5.794, 15.969], [4.014, 4.373, 18.035], [1.411, 5.712, 12.392], [4.484, 1.062, 17.47], [2.076, 4.085, 13.92], [6.912, 2.351, 16.496], [8.282, 5.569, 16.196], [4.926, 1.038, 13.386], [6.898, 4.078, 14.804], [4.803, 7.379, 14.726], [6.913, 10.187, 16.326], [6.075, 8.187, 12.97], [2.708, 9.064, 11.942], [8.832, 1.038, 15.581], [6.113, 6.11, 10.541], [10.069, 8.492, 10.537], [3.586, 2.135, 12.899]]}, "structure_after_r2SCAN": {"cell_angstrom": [10.5, 10.5, 29.0], "elements": "O Si Si O O Si Si O O Si O O O O O O Si Si O O O O O Si O O O O O Si O O Si Si Si O O O O O Si O Si O O Si O Si O O O O O O Si Si Si O Si O Si O O O O O Si Si Si O O O O O O O Hf O O Hf Hf O Hf O Hf O O Hf O O O Hf O O Hf O Hf O O Hf O O O O Hf O O O Hf Hf O O O Hf O Hf O Hf O O O Hf O Hf O Hf O O O Hf O O Hf O O Hf O Hf O O O Hf O O V O O O Ca O O O O V Ca O O Ca Ca Ca O Ca O", "tags": "0111011010010010000011001111000001011000110100110100011000110100110110001221211212112121121222211112112222122112222121112112211212111221221121221111111111111111111", "positions_angstrom": [[3.617, 1.126, 7.429], [0.96, 2.734, 10.192], [7.9, 0.225, 11.817], [8.0, 0.833, 10.287], [2.63, 7.328, 5.602], [9.452, 4.171, 15.809], [2.09, 2.526, 12.962], [6.095, 4.151, 5.84], [8.967, 3.118, 14.72], [1.507, 3.139, 6.225], [9.418, 0.23, 6.056], [5.216, 1.274, 14.808], [2.141, 4.634, 5.986], [0.182, 6.115, 6.048], [6.088, 3.315, 10.294], [10.441, 2.784, 5.893], [6.279, 2.517, 6.03], [1.749, 6.162, 6.378], [7.219, 9.412, 6.908], [8.988, 1.961, 7.979], [1.234, 3.23, 11.728], [6.497, 0.873, 12.431], [2.459, 2.173, 5.329], [8.832, 9.543, 7.009], [6.752, 4.606, 12.579], [2.248, 7.04, 13.568], [10.253, 6.234, 11.114], [9.142, 0.798, 12.712], [9.32, 8.074, 6.613], [2.61, 7.685, 8.698], [4.846, 8.746, 6.369], [6.202, 2.205, 7.629], [6.778, 5.261, 6.83], [10.597, 0.046, 13.207], [9.443, 6.507, 6.984], [10.498, 1.439, 10.001], [7.889, 9.128, 11.797], [1.699, 2.822, 7.82], [9.465, 6.393, 8.616], [7.808, 2.2, 5.578], [5.971, 0.769, 16.373], [8.335, 4.622, 10.371], [3.26, 8.761, 6.146], [1.849, 8.2, 9.993], [5.09, 1.649, 5.313], [9.194, 1.832, 6.354], [2.454, 2.022, 9.922], [1.989, 4.142, 15.488], [9.324, 9.931, 8.508], [0.254, 4.078, 9.566], [3.969, 6.852, 9.012], [2.619, 8.9, 7.624], [6.53, 4.688, 8.33], [10.274, 9.922, 14.61], [6.814, 4.658, 10.998], [3.077, 2.262, 8.456], [6.088, 8.315, 7.275], [6.265, 6.781, 6.785], [9.714, 5.312, 9.915], [2.479, 2.691, 15.919], [3.602, 1.123, 5.798], [1.193, 1.295, 13.423], [8.343, 5.433, 6.485], [1.749, 6.509, 7.986], [4.746, 8.101, 11.256], [0.617, 9.597, 12.031], [5.746, 3.326, 8.707], [9.179, 0.953, 9.216], [5.225, 7.319, 9.958], [5.972, 8.356, 8.908], [3.092, 10.142, 5.296], [4.138, 3.494, 8.556], [1.545, 4.097, 17.749], [0.305, 7.537, 21.367], [0.354, 9.288, 23.322], [9.166, 7.656, 17.655], [1.72, 9.286, 21.847], [1.741, 0.471, 17.776], [6.738, 0.564, 18.041], [6.969, 2.28, 21.866], [10.539, 7.544, 19.217], [5.557, 0.535, 21.377], [7.956, 2.297, 18.152], [4.175, 2.225, 19.457], [9.56, 4.031, 22.958], [0.431, 4.724, 15.338], [8.412, 9.284, 23.387], [0.155, 3.977, 19.225], [9.521, 3.558, 17.33], [8.08, 4.03, 21.579], [6.933, 4.117, 17.924], [6.969, 5.781, 21.865], [3.155, 9.285, 23.381], [8.414, 5.784, 23.387], [1.72, 2.286, 21.844], [6.692, 9.218, 19.71], [5.324, 7.536, 19.248], [4.205, 5.785, 19.637], [9.47, 2.282, 19.518], [6.972, 9.282, 21.861], [1.439, 7.431, 17.78], [4.372, 9.875, 13.2], [5.599, 2.28, 23.338], [5.553, 4.029, 21.379], [1.718, 5.787, 21.847], [2.835, 7.537, 21.563], [1.442, 5.754, 19.733], [8.083, 7.532, 21.574], [9.559, 7.533, 22.957], [5.396, 4.069, 19.282], [6.717, 5.888, 19.688], [5.554, 7.526, 21.378], [8.413, 2.28, 23.391], [9.561, 0.533, 22.956], [5.599, 5.778, 23.338], [2.648, 9.074, 17.808], [0.303, 4.035, 21.366], [5.24, 0.544, 19.356], [9.452, 5.66, 19.182], [9.211, 0.56, 17.575], [0.356, 2.286, 23.323], [2.81, 2.313, 17.896], [6.697, 2.334, 19.769], [4.302, 4.034, 22.959], [5.598, 9.282, 23.328], [2.823, 5.743, 18.163], [3.966, 7.388, 17.69], [2.837, 0.534, 21.561], [9.422, 9.35, 19.454], [4.302, 7.533, 22.959], [4.127, 9.37, 19.213], [6.666, 7.57, 17.71], [0.149, 0.515, 19.163], [2.833, 4.038, 21.563], [0.355, 5.784, 23.324], [7.946, 9.283, 18.002], [0.308, 0.54, 21.365], [4.303, 0.533, 22.958], [1.432, 9.221, 19.624], [1.493, 2.295, 19.612], [8.086, 0.532, 21.571], [7.919, 5.978, 17.889], [3.156, 2.285, 23.374], [3.156, 5.787, 23.378], [3.199, 7.176, 14.994], [2.833, 8.667, 15.713], [2.803, 5.543, 15.868], [4.069, 4.072, 17.767], [0.699, 5.471, 12.981], [4.502, 0.814, 17.21], [2.217, 3.923, 13.822], [6.957, 2.107, 16.226], [8.338, 5.367, 15.904], [4.9, 0.916, 13.208], [6.828, 3.868, 14.652], [4.775, 7.148, 14.506], [6.875, 9.966, 15.916], [6.155, 8.132, 12.955], [2.687, 8.725, 11.991], [8.778, 0.838, 15.259], [6.147, 6.089, 10.483], [10.093, 8.405, 10.48], [3.61, 2.005, 12.63]]}, "run_times": ["melt and quench of 2 cells with the learned potential PET-MAD, 64 runs (163 atoms): 2,409 to 5,309 s each on 4 vCPUs (AMD EPYC, Intel Xeon).", "r²SCAN relaxation, 127 runs (163 atoms): 123 to 1,104 s each on 16 vCPUs (AMD EPYC, Intel Xeon).", "HSE06 single point, 4 runs (163 atoms): 705 to 958 s each on 16 vCPUs (AMD EPYC, Intel Xeon)."]}